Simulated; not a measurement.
{"formula": "Tl2Sr3Br8", "space_group": "C2/m", "property": "refractive index and optical absorption", "method": {"name": "r²SCAN+rVV10 by independent particles, moved to HSE06's gap, without excitons, local fields, phonons or spin–orbit coupling", "program": "dft", "known_error": "In our tests on 54 crystals with direct gaps over 1.2 eV, it missed the refractive index measured below the gap by 3% on average, while Abbe numbers were about a quarter too high, and absorption near the edge was often only half the measured."}, "notes": ["If p, d or f levels of Tl form a band edge, spin–orbit coupling mixes them, which can shrink the spread between polarisations.", "The onsets share the error of HSE06's gap. In our tests on ten halides of Tl or Pb, HSE06 without spin–orbit coupling missed the measured gap by 0.3 eV on average, either way.", "In our tests on five halides of Tl or Pb, HSE06's gap with the coupling was 0.4 to 1.0 eV narrower than the measured one.", "Coordinates of k are in the reciprocal axes of the conventional cell.", "The remaining notes are on the crystal's structure and ground state.", "Without spin–orbit coupling, the gap in r²SCAN+rVV10 of a halide of Tl or Pb is typically about 10% too narrow.", "With spin–orbit coupling a gap in r²SCAN+rVV10 is usually too narrow, so it needn't be nearer the real one than the gap without."], "caution": "Some of these results are doubtful; see the notes after them.", "values": {"refractive_index_at_long_wavelengths": 1.78, "electronic_permittivity": 3.18, "refractive_index_at_589_nm": 1.83, "refractive_index_at_589_nm_by_polarisation": {"perpendicular to the ab plane": 1.82, "along b": 1.82, "along a": 1.84}, "birefringence_at_long_wavelengths": 0.015, "birefringence_at_589_nm": 0.018, "abbe_number": 26, "onset_of_direct_absorption_at_1_per_μm_eV": 5.08, "onset_above_band_gap_eV": 0.22, "onset_of_direct_absorption_at_10_per_μm_eV": 5.39, "direct_absorption_at_589_nm_per_μm": 0, "efficiency_of_an_ideal_solar_cell_0.5_μm_thick_by_direct_absorption_percent": 0.0}, "structure": {"cell": {"a": 15.913, "b": 8.983, "c": 7.696, "beta": 109.54}, "sites": [["Tl", "4i", 0.2702, 0, 0.8416], ["Sr", "2a", 0, 0, 0], ["Sr", "4h", 0, 0.2595, 0.5], ["Br", "4i", 0.1078, 0, 0.4121], ["Br", "4i", 0.3805, 0, 0.5537], ["Br", "8j", 0.114, 0.2316, 0.9024]], "relaxed_in": "r²SCAN+rVV10", "starting_structure": "a calculated one from the Alexandria database"}, "ground_state": {"method": "r²SCAN+rVV10", "program": "dft", "energy_above_hull_meV_per_atom": 83, "magnetic_order": "none"}, "notes_on_the_results": {"notes": ["Every transition is moved up by 0.49 eV, which makes the least direct gap 5.03 eV, as in HSE06. The band gap in HSE06 is 4.86 eV, and without phonons nothing is absorbed between the two.", "The transition across r²SCAN+rVV10's least direct gap, at the zone-boundary point k = (1, 0, 0), is allowed: its Kane energy 2|p|²/m is 1.84 eV, as a mean over polarisations.", "Some polarisation reaches 1 per μm at 5.03 eV, and at 5.32 eV all of them do, a spread of 0.29 eV. The first polarisation lies perpendicular to the bc plane and the last along c, 89° apart.", "Up to 12 eV, the mean ε₂, smoothed by 0.1 eV, has peaks of 5.3 at 6.9 eV and 4.2 at 9.6 eV.", "Spin–orbit coupling, which is left out, narrows the least direct gap by 0.34 eV, and may move the onsets by as much."]}, "run_times": {"this_property": ["HSE06 single point with band energies (13 atoms, 12 k-points, bands at 7 k-points): 36 s on 16 vCPUs (Intel Xeon).", "r²SCAN+rVV10 single point with independent-particle optics (13 atoms, 48 k-points, 24-point k-mesh for the optics, 158 bands, k·p interpolation between the k-points): 2.6 min on 4 vCPUs (Intel Xeon).", "r²SCAN+rVV10 single point with independent-particle optics (13 atoms, 48 k-points, 1 k-point for the optics, 61 empty bands): 77 s on 4 vCPUs (Intel Xeon).", "Together these used 25 vCPU-minutes."]}}